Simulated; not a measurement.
{"formula": "Sc5Ga5Al2", "space_group": "C2/m", "property": "relaxed structure and formation energy", "method": {"name": "r²SCAN", "program": "dft", "known_error": "On alloys and other crystals with few anions or none in our tests, it missed measured formation enthalpies by 0.05 eV per atom and volumes by 1.5% on average. Its competing phases and elements may have used any of our builds. Put on one zero, their energies agreed within 0.13 meV per atom in nine of ten, but about one magnetic run in fifty ended in another state."}, "notes": ["A learned potential took the relaxation's first steps, and DFT finished it. No distortion of lower symmetry was looked for, except any that an order of spins or orbitals brings, so the crystal may be unstable against one.", "The hull is built from a list of measured and predicted phases of these elements, in the same method. Most of those were relaxed by a learned potential and then loosely by DFT, which in a few left the potential's cell as it was.", "In our tests the cohesive energies of 22 transition metals missed by 0.4 eV per atom on average, and a compound carries its elements' errors in proportion.", "The states at the Fermi level are averaged over about 0.1 eV.", "A label such as Sc1 counts that element's sites, in the structure's order.", "The formation energy is relative to hcp Sc (ferromagnetic in r²SCAN, unlike the real metal; the moments lower that metal by about 40 meV per Sc atom), α-Ga and fcc Al.", "Our list of phases has no other structure of this formula, so none was compared."], "structure": {"cell": {"a": 14.359, "b": 4.302, "c": 9.149, "beta": 127.96}, "sites": [["Sc", "2a", 0, 0, 0], ["Sc", "4i", 0.1029, 0, 0.4194], ["Sc", "4i", 0.1767, 0, 0.8285], ["Ga", "2d", 0, 0.5, 0.5], ["Ga", "4i", 0.2638, 0, 0.319], ["Ga", "4i", 0.4387, 0, 0.1434], ["Al", "4i", 0.3484, 0, 0.7443]], "relaxed_in": "r²SCAN", "before_relaxation": {"source": "a calculated one from the Alexandria database", "space_group": "C2/m", "cell": {"a": 14.484, "b": 4.318, "c": 9.183, "beta": 128.02}, "sites": [["Sc", "2a", 0, 0, 0], ["Sc", "4i", 0.102, 0, 0.4195], ["Sc", "4i", 0.1775, 0, 0.8294], ["Ga", "2d", 0, 0.5, 0.5], ["Ga", "4i", 0.2639, 0, 0.3184], ["Ga", "4i", 0.4371, 0, 0.1409], ["Al", "4i", 0.3489, 0, 0.7425]]}}, "values": {"formation_energy_eV_per_atom": -0.594, "energy_above_hull_meV_per_atom": 73, "cohesive_energy_eV_per_atom": 4.05, "band_gap_eV": 0.0, "states_at_fermi_level_per_eV_per_atom": 0.46, "unenhanced_sommerfeld_coefficient_mJ_per_K2_per_mol_of_atoms": 1.09, "density_g_per_cm3": 4.68, "volume_Å3_per_atom": 18.57, "magnetic_order": "none", "dimensions_of_bonding": 3, "is_polar": false, "nearest_neighbours_Å": {"Ga–Al": 2.53, "Ga–Ga": 2.71, "Sc–Ga": 2.82, "Sc–Al": 2.89}, "neighbours": {"Sc1": "6 Ga (4 at 2.92 and 2 at 3.04 Å), 4 Al at 2.93 Å and 2 Sc at 3.15 Å", "Sc2": "3 Al (1 at 2.89 and 2 at 2.94 Å), 7 Ga at 2.90 to 3.04 Å and 3 Sc (1 at 3.15, 1 at 3.17 and 1 at 3.20 Å)", "Sc3": "7 Ga at 2.82 to 3.27 Å, 1 Al at 3.00 Å and 4 Sc (1 at 3.17, 1 at 3.20 and 2 at 3.28 Å)", "Ga1": "4 Ga (2 at 2.71 and 2 at 2.81 Å) and 8 Sc (4 at 2.95 and 4 at 3.27 Å) [cuboctahedron]", "Ga2": "3 Al (2 at 2.53 and 1 at 3.29 Å), 1 Ga at 2.71 Å and 6 Sc at 2.90 to 3.04 Å", "Ga3": "2 Al at 2.56 and 3.03 Å, 1 Ga at 2.81 Å and 7 Sc at 2.82 to 3.04 Å", "Al": "5 Ga (3 at 2.53 to 2.56 and 2 at 3.03 to 3.29 Å) and 6 Sc at 2.89 to 3.00 Å"}, "shortest_distances_of_other_pairs_Å": {"Al–Al": 3.97}, "lowest_mixture_of_other_formulas": [{"formula": "Sc2Ga2Al", "space_group": "P4/mbm", "share_of_atoms": 0.833, "formation_energy_eV_per_atom": -0.663, "structure_is_from": "Alexandria"}, {"formula": "ScGa", "space_group": "Cmcm", "share_of_atoms": 0.167, "formation_energy_eV_per_atom": -0.683, "structure_is_from": "the Materials Project"}], "energy_above_that_mixture_meV_per_atom": 73}, "notes_on_the_results": {"notes": ["No lower state came from starting with parallel or opposed spins."]}, "run_times": {"relaxation_and_ground_state": ["The learned potential PET-MAD, first guess at the structure, which DFT may not use (12 atoms): 18 s on 4 vCPUs (AMD EPYC).", "r²SCAN single point, 4 runs (12 atoms): from 13 s (135 k-points, light settings) to 23 s (48 k-points, spin-polarised) on 4 vCPUs (Intel Xeon), summing to 67 s.", "r²SCAN single point, 9 runs: from 7 s (12 atoms, 432 k-points) to 28 s (24 atoms, 90 k-points, spin-polarised, light settings) on 16 vCPUs, summing to 1.7 min.", "r²SCAN relaxation, 2 runs (12 atoms): 21 s (200 k-points, 7 steps) and 27 s (432 k-points, 5 steps) on 16 vCPUs (AMD EPYC).", "r²SCAN single point with band energies (12 atoms, 225 k-points, bands at 309 k-points): 16 s on 16 vCPUs (AMD EPYC).", "Together these used 50 vCPU-minutes."]}}